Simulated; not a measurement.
{"molecule": "ZrCp(NH2)2", "what": "How diamido(cyclopentadienyl)zirconium ionises, takes up an electron and breaks into ions, in the gas", "formula": "C5H9N2Zr", "ligands": {"Cp": "cyclopentadienyl", "NH2": "amido"}, "about": "Each species is calculated as one molecule in vacuum, in its lowest form found. Molecules are chosen to fill series, and some have never been made.", "series": ["The ions of MCp(NH2)2, in the gas", "The ions of Zr(NH2)2X, in the gas", "The ions of ZrCpX2, in the gas", "The ions of ZrCp(NH2)ₙ, in the gas", "Ions by the loss of Cp from MCp(NH2)2, in the gas", "Ions by the loss of X from Zr(NH2)2X, in the gas", "Ions by the loss of Cp from ZrCpX2, in the gas", "Ions by the loss of Cp from ZrCp(NH2)ₙ, in the gas", "Ions by the loss of NH2 from MCp(NH2)2, in the gas", "Ions by the loss of NH2 from Zr(NH2)2X, in the gas", "Ions by the loss of X from ZrCpX2, in the gas", "Ions by the loss of NH2 from ZrCp(NH2)ₙ, in the gas"], "method": {"program": "PySCF 2.15.1, with density fitting. Our own code converges most of its orbitals, by direct minimisation, moves the atoms, and does some of its sums in a faster order.", "structures": "Relaxed in ωB97X-D3(BJ) and def2-TZVP (def2-SVP on C and H past 12 atoms), with core potentials beyond Kr, and with diffuse s and p functions for an anion. Differences of its forces gave the harmonic vibrations. Hirshfeld's charges and spins rest on spherical, spin-restricted Hartree–Fock atoms in their ground configurations, with fractional fillings.", "search": "A neutral's shapes, conformers and spins were searched with the learned potential OrbMol-v2, and then with DFT. Each ion was relaxed in its likely spins, first in def2-SVP, from the neutral's structure, from forms that the potential proposed and, with up to 8 atoms, from stretched and bent ones. It's the lowest form that any start reached, even if its bonds changed. Other isomers weren't searched for, and may lie lower.", "energies": "Differences of single points on those structures, with all electrons and scalar relativity (X2C), in x2c-TZVPPall with diffuse s, p and d functions (on H, x2c-TZVPall with a diffuse s). Each electronic state is the lowest found in ωB97X-D3(BJ), and the other methods start from it. Open shells are unrestricted, and so is a singlet where that was found to lower it. The main method is ωB97M-V, whose VV10 term is added after convergence, and B2GP-PLYP is a double hybrid. Each species has the spin that is lowest in ωB97M-V, unless all three other functionals put another lower. PBE0, and r²SCAN more so, tend to spread a hole or an extra electron too widely, which makes such ions too stable. An anion counts only if it holds its electron, in ωB97M-V and at its own structure, since the energy of one that doesn't depends on the basis.", "CCSD(T)": "On BHandHLYP's determinant of the same state, in x2c-QZVPPall with diffuse s to f functions (on H, x2c-TZVPPall with diffuse s and p). The empty orbitals are cut to the natural ones with fillings over about 10⁻⁴, and MP2 adds the rest. The valence is correlated, with the outer core of groups 1 to 12 and the filled d shell of groups 13 and 14. It isn't extrapolated to a complete basis.", "shared_terms": "Every method's value includes the same spin–orbit shift, from two-component X2C with Boettger's screening, in a split-valence basis, with 30% exact and 70% non-collinear Slater exchange, whose spin part is scaled where a transition metal's spin would otherwise change. In tests that scaling itself lowered a state by up to 0.14 eV (2% of an ionisation energy), and which states had it isn't recorded. The shift can also miss much of a degenerate level's lowering, which matters most in small radicals of heavy metals. Adiabatic values and thresholds are for 0 K, with the same unscaled zero-point energies. Vertical ones have none. An affinity is positive where the anion lies below the neutral.", "neutrals_whose_search_was_refined_in_PBE0-D3(BJ)_in_dft": ["ZrCp(NH2)2", "Cp", "NH2"]}, "checks_against_measurements": ["On 24 measured vertical ionisation energies of transition metals' compounds (d⁰ and d¹⁰ halides and oxides, metallocenes and two carbonyls), ωB97M-V is off by a mean of 0.22 eV (2.3%), which passes the limit of 5% that was set beforehand, as do its trends. It had no case like this one, so this counts as unchecked.", "On 23 measured adiabatic ionisation energies of transition metals' compounds (small oxides, carbonyls, Cp compounds and three monofluorides), ωB97M-V is off by a mean of 0.22 eV (2.9%), which passes the limit of 5% that was set beforehand, as do its trends. It had no case like this one, so this counts as unchecked.", "On 16 measured thresholds of dissociative ionisation (of halomethanes, three hydrides and three carbonyls), ωB97M-V is off by a mean of 0.25 eV (2.1%), which passes the limit of 3% that was set beforehand, as do its trends. It had no case like this one, so this counts as unchecked.", "Vertical affinities and the other thresholds have no check of their own."], "check_of_the_search": "120 of these molecules, of up to 25 atoms, were drawn at random and calculated again from other starts, with twice the search. Of 63 main-group ones, 59 kept their ionisation energies and adiabatic affinity within 0.05 eV (about 0.5% of an ionisation energy), and in 1 a value changed by over 0.2 eV or only one search found the ion. Of 57 with a transition metal, 54 kept their ionisation energies and adiabatic affinity within 0.05 eV (about 0.5% of an ionisation energy), and in none a value changed by over 0.2 eV or only one search found the ion.", "check_in_a_second_code": "Psi4 1.11 repeated ωB97M-V's single points for 56 small molecules drawn at random, from its own first guess and with no search for the electronic state. Of 99 adiabatic ionisation energies and affinities, 88 agree within 0.02 eV (about 0.2% of an ionisation energy, or 1% of an affinity), and 9 differ by over 0.1 eV. In 8 of those Psi4's total energies are the higher, as they would be if it stopped in a higher state. The median difference is 0.3 meV. ", "doubts": ["Some of these results are doubtful; see the notes after them."], "ionisation": {"vertical_ionisation_energy": {"eV": {"ωB97M-V": 5.64, "PBE0-D3(BJ)": 5.65, "r²SCAN-D4": 5.66, "B2GP-PLYP-D3(BJ)": 5.6, "CCSD(T)": 5.68}, "agreement": "They agree on its sign, and span 0.08 eV (1% of ωB97M-V's).", "of_which_eV": {"spin–orbit": 0.0}}, "adiabatic_ionisation_energy": {"eV": {"ωB97M-V": 5.6, "PBE0-D3(BJ)": 5.57, "r²SCAN-D4": 5.6, "B2GP-PLYP-D3(BJ)": 5.56, "CCSD(T)": 5.64}, "agreement": "They agree on its sign, and span 0.08 eV (1% of ωB97M-V's).", "of_which_eV": {"zero-point": 0.07, "spin–orbit": 0.0}}, "the_ion's_relaxation_from_the_neutral's_structure_in_ωB97M-V_eV": -0.12, "the_orbital_that_is_emptied_in_ωB97M-V": {"percent_on": {"Zr 4d": 73, "Zr 5s": 18, "C 2p": 4}, "rms_radius_Å": 1.7, "without_that_electron_it_is_a": "singlet"}}, "attachment": {"notes": ["At the neutral's structure, ZrCp(NH2)2⁻ isn't bound in these calculations, so no vertical affinity is given.", "The lowest form found of ZrCp(NH2)2⁻ doesn't hold its electron in ωB97M-V."]}, "breaking": {"a_threshold_is": "The least energy that an electron has to bring, for two parts at rest in their lowest forms. An ion can appear later than that, since no barrier or rate of breaking is calculated, and attachment happens only at the molecule's resonances, which aren't calculated either. A negative threshold means that the step gives out energy. To break a bond into neutrals or an ion pair, an electron usually has to excite the molecule first, which can take several eV more than the energy given. Only the breaks that are listed were calculated, and another, such as one within a ligand or the loss of H2 or HX, may need less.", "breaks": [{"parts": [{"species": "Zr(NH2)2", "name": "diamidozirconium", "spins": {"Zr(NH2)2": "singlet", "Zr(NH2)2⁺": "doublet", "Zr(NH2)2⁻": "doublet"}, "in_ωB97M-V_eV": {"adiabatic ionisation energy": 5.98, "adiabatic electron affinity": 0.49}}, {"species": "Cp", "name": "cyclopentadienyl radical", "spins": {"Cp": "doublet", "Cp⁺": "triplet", "Cp⁻": "singlet"}, "in_ωB97M-V_eV": {"adiabatic ionisation energy": 8.32, "adiabatic electron affinity": 1.78}}], "thresholds": [{"bond dissociation energy at 0 K": "ZrCp(NH2)2 → Zr(NH2)2 + Cp", "eV": {"ωB97M-V": 4.6, "PBE0-D3(BJ)": 4.54, "r²SCAN-D4": 4.42, "B2GP-PLYP-D3(BJ)": 4.79, "CCSD(T)": 4.7}, "agreement": "They agree on its sign, and span 0.37 eV (8% of ωB97M-V's).", "of_which_eV": {"zero-point": -0.16, "spin–orbit": -0.02}}, {"dissociative ionisation": "e⁻ + ZrCp(NH2)2 → Zr(NH2)2⁺ + Cp + 2 e⁻", "eV": {"ωB97M-V": 10.58, "PBE0-D3(BJ)": 10.46, "r²SCAN-D4": 10.34, "B2GP-PLYP-D3(BJ)": 10.7, "CCSD(T)": 10.74}, "agreement": "They agree on its sign, and span 0.40 eV (4% of ωB97M-V's).", "of_which_eV": {"zero-point": -0.14, "spin–orbit": 0.0}, "dissociation_energy_of_ZrCp(NH2)2⁺_into_these_in_ωB97M-V_eV": 4.98}, {"dissociative ionisation": "e⁻ + ZrCp(NH2)2 → Zr(NH2)2 + Cp⁺ + 2 e⁻", "eV": {"ωB97M-V": 12.92, "PBE0-D3(BJ)": 12.78, "r²SCAN-D4": 12.62, "B2GP-PLYP-D3(BJ)": 12.97, "CCSD(T)": 13.09}, "agreement": "They agree on its sign, and span 0.47 eV (4% of ωB97M-V's).", "of_which_eV": {"zero-point": -0.09, "spin–orbit": -0.02}, "dissociation_energy_of_ZrCp(NH2)2⁺_into_these_in_ωB97M-V_eV": 7.32}, {"dissociative attachment": "e⁻ + ZrCp(NH2)2 → Zr(NH2)2⁻ + Cp", "eV": {"ωB97M-V": 4.11, "PBE0-D3(BJ)": 4.08, "r²SCAN-D4": 4.02, "B2GP-PLYP-D3(BJ)": 4.28, "CCSD(T)": 4.07}, "agreement": "They agree on its sign, and span 0.26 eV (6% of ωB97M-V's).", "of_which_eV": {"zero-point": -0.21, "spin–orbit": 0.0}}, {"dissociative attachment": "e⁻ + ZrCp(NH2)2 → Zr(NH2)2 + Cp⁻", "eV": {"ωB97M-V": 2.82, "PBE0-D3(BJ)": 2.8, "r²SCAN-D4": 2.74, "B2GP-PLYP-D3(BJ)": 2.95, "CCSD(T)": 2.88}, "agreement": "They agree on its sign, and span 0.21 eV (7% of ωB97M-V's).", "of_which_eV": {"zero-point": -0.16, "spin–orbit": -0.02}}, {"ion pair": "e⁻ + ZrCp(NH2)2 → Zr(NH2)2⁺ + Cp⁻ + e⁻", "eV": {"ωB97M-V": 8.8, "PBE0-D3(BJ)": 8.72, "r²SCAN-D4": 8.66, "B2GP-PLYP-D3(BJ)": 8.87, "CCSD(T)": 8.93}, "agreement": "They agree on its sign, and span 0.27 eV (3% of ωB97M-V's).", "of_which_eV": {"zero-point": -0.14, "spin–orbit": 0.0}}]}, {"parts": [{"species": "ZrCp(NH2)", "name": "amido(cyclopentadienyl)zirconium", "spins": {"ZrCp(NH2)": "triplet", "ZrCp(NH2)⁺": "doublet", "ZrCp(NH2)⁻": "doublet"}, "in_ωB97M-V_eV": {"adiabatic ionisation energy": 5.61, "adiabatic electron affinity": 0.39}}, {"species": "NH2", "name": "amino radical", "spins": {"NH2": "doublet", "NH2⁺": "triplet", "NH2⁻": "singlet"}, "in_ωB97M-V_eV": {"adiabatic ionisation energy": 11.11, "adiabatic electron affinity": 0.67}}], "thresholds": [{"bond dissociation energy at 0 K": "ZrCp(NH2)2 → ZrCp(NH2) + NH2", "eV": {"ωB97M-V": 4.4, "PBE0-D3(BJ)": 4.2, "r²SCAN-D4": 4.14, "B2GP-PLYP-D3(BJ)": 4.36, "CCSD(T)": 4.39}, "agreement": "They agree on its sign, and span 0.26 eV (6% of ωB97M-V's).", "of_which_eV": {"zero-point": -0.16, "spin–orbit": 0.0}}, {"dissociative ionisation": "e⁻ + ZrCp(NH2)2 → ZrCp(NH2)⁺ + NH2 + 2 e⁻", "eV": {"ωB97M-V": 10.01, "PBE0-D3(BJ)": 9.91, "r²SCAN-D4": 9.96, "B2GP-PLYP-D3(BJ)": 10.09, "CCSD(T)": 10.19}, "agreement": "They agree on its sign, and span 0.28 eV (3% of ωB97M-V's).", "of_which_eV": {"zero-point": -0.13, "spin–orbit": 0.0}, "dissociation_energy_of_ZrCp(NH2)2⁺_into_these_in_ωB97M-V_eV": 4.41}, {"dissociative ionisation": "e⁻ + ZrCp(NH2)2 → ZrCp(NH2) + NH2⁺ + 2 e⁻", "eV": {"ωB97M-V": 15.5, "PBE0-D3(BJ)": 15.29, "r²SCAN-D4": 15.22, "B2GP-PLYP-D3(BJ)": 15.44, "CCSD(T)": 15.52}, "agreement": "They agree on its sign, and span 0.30 eV (2% of ωB97M-V's).", "of_which_eV": {"zero-point": -0.22, "spin–orbit": 0.0}, "dissociation_energy_of_ZrCp(NH2)2⁺_into_these_in_ωB97M-V_eV": 9.91}, {"dissociative attachment": "e⁻ + ZrCp(NH2)2 → ZrCp(NH2)⁻ + NH2", "eV": {"ωB97M-V": 4.01, "PBE0-D3(BJ)": 3.92, "r²SCAN-D4": 3.79, "B2GP-PLYP-D3(BJ)": 4.14, "CCSD(T)": 3.89}, "agreement": "They agree on its sign, and span 0.35 eV (9% of ωB97M-V's).", "of_which_eV": {"zero-point": -0.21, "spin–orbit": -0.01}}, {"dissociative attachment": "e⁻ + ZrCp(NH2)2 → ZrCp(NH2) + NH2⁻", "eV": {"ωB97M-V": 3.73, "PBE0-D3(BJ)": 3.66, "r²SCAN-D4": 3.61, "B2GP-PLYP-D3(BJ)": 3.72, "CCSD(T)": 3.67}, "agreement": "They agree on its sign, and span 0.12 eV (3% of ωB97M-V's).", "of_which_eV": {"zero-point": -0.17, "spin–orbit": 0.0}}, {"ion pair": "e⁻ + ZrCp(NH2)2 → ZrCp(NH2)⁺ + NH2⁻ + e⁻", "eV": {"ωB97M-V": 9.34, "PBE0-D3(BJ)": 9.37, "r²SCAN-D4": 9.43, "B2GP-PLYP-D3(BJ)": 9.44, "CCSD(T)": 9.47}, "agreement": "They agree on its sign, and span 0.13 eV (1% of ωB97M-V's).", "of_which_eV": {"zero-point": -0.14, "spin–orbit": 0.0}}]}], "notes": ["In ωB97M-V the lowest dissociative ionisation here is e⁻ + ZrCp(NH2)2 → ZrCp(NH2)⁺ + NH2 + 2 e⁻, at 10.01 eV. It's the lowest in the other methods too.", "In ωB97M-V the lowest dissociative attachment here is e⁻ + ZrCp(NH2)2 → Zr(NH2)2 + Cp⁻, at 2.82 eV. It's the lowest in the other methods too."]}, "structures": [{"species": "ZrCp(NH2)2", "spin": "doublet", "⟨S²⟩_in_ωB97M-V": 0.75, "in_ωB97X-D3(BJ)": {"parts": [{"part": "Zr", "count": 1, "Hirshfeld_charge_e": 0.48, "Hirshfeld_spin": 0.86}, {"part": "Cp", "count": 1, "distances_Å": {"Zr–C": [2.47, 2.489, 2.489, 2.54, 2.54]}, "Hirshfeld_charge_e": -0.07, "Hirshfeld_spin": 0.12}, {"part": "NH2", "count": 2, "distances_Å": {"Zr–N": 2.065}, "Hirshfeld_charge_e": -0.21, "Hirshfeld_spin": 0.01}], "angles_degrees": {"Cp–Zr–N": [116, 126], "N–Zr–N": [117]}, "zero_point_energy_eV": 3.611, "atoms_Å": "Zr 0.000 0.000 0.000; C -0.367 -1.425 -2.070; C -0.343 -0.085 -2.515; C -1.446 0.599 -1.935; C -2.162 -0.341 -1.143; C -1.486 -1.590 -1.207; H 0.362 -2.197 -2.319; H 0.408 0.360 -3.169; H -1.721 1.640 -2.109; H -3.066 -0.133 -0.567; H -1.795 -2.519 -0.728; N -0.772 0.624 1.811; H -1.740 0.738 2.081; H -0.207 0.879 2.614; N 2.048 -0.101 -0.174; H 2.621 -0.377 -0.959; H 2.672 0.141 0.589"}}, {"species": "ZrCp(NH2)2⁺", "spin": "singlet", "spins_relaxed": ["singlet", "triplet"], "starts_relaxed": {"by the learned potential": 34, "by DFT": 4}, "in_ωB97X-D3(BJ)": {"parts": [{"part": "Zr", "count": 1, "Hirshfeld_charge_e": 0.9}, {"part": "Cp", "count": 1, "distances_Å": {"Zr–C": [2.45, 2.45, 2.465, 2.478, 2.478]}, "Hirshfeld_charge_e": 0.24}, {"part": "NH2", "count": 2, "distances_Å": {"Zr–N": 1.998}, "Hirshfeld_charge_e": -0.07}], "angles_degrees": {"Cp–Zr–N": [117], "N–Zr–N": [114]}, "zero_point_energy_eV": 3.682, "atoms_Å": "Zr 0.000 0.000 0.000; C -0.337 -0.988 -2.247; C -0.333 0.421 -2.391; C -1.480 0.938 -1.713; C -2.188 -0.154 -1.155; C -1.466 -1.342 -1.458; H 0.401 -1.679 -2.657; H 0.403 1.011 -2.940; H -1.769 1.988 -1.658; H -3.113 -0.095 -0.579; H -1.759 -2.358 -1.179; N -0.713 1.254 1.383; H -1.631 1.665 1.501; H -0.102 1.667 2.087; N 1.987 0.044 -0.210; H 2.581 -0.225 -0.986; H 2.586 0.467 0.498"}}], "notes_on_the_results": {"doubts": ["The methods disagree on the spin of Zr(NH2)2: the triplet is lower in PBE0-D3(BJ) and r²SCAN-D4, by up to 0.05 eV. The relaxed Zr(NH2)2 is taken as the singlet in every method.", "In ωB97M-V, Zr(NH2)2 is a mixture of spins (⟨S²⟩ is 0.58, against 0.00 for a pure singlet), and no energy is corrected for that.", "In the reference determinant of B2GP-PLYP-D3(BJ), Zr(NH2)2⁻ is a mixture of spins (⟨S²⟩ is 0.95, against 0.75 for a pure doublet), which makes B2GP-PLYP-D3(BJ) less sure.", "The methods disagree on the spin of ZrCp(NH2)⁻: the quartet is lower in PBE0-D3(BJ) and r²SCAN-D4, by up to 0.07 eV. The relaxed ZrCp(NH2)⁻ is taken as the doublet in every method.", "In the reference determinant of CCSD(T), ZrCp(NH2)⁻ is a mixture of spins (⟨S²⟩ is 0.99, against 0.75 for a pure doublet), which makes CCSD(T) and B2GP-PLYP-D3(BJ) less sure."]}, "run_times": ["ωB97X-D3(BJ) relaxations of a neutral species, with its vibrations, and its single points in four functionals and with spin–orbit coupling, and its ions at that structure, its Hartree–Fock orbitals and its dipole in small fields, in PySCF, 2 runs (14 to 17 atoms): 986 to 1,669 s each on 8 vCPUs (AMD EPYC).", "CCSD(T) in a quadruple-zeta basis, in PySCF, 3 runs (17 atoms): 1,448 to 13,299 s each on 32 vCPUs (AMD EPYC, Intel Xeon).", "search over the ions' shapes, conformers and spins, with the learned potential OrbMol-v2, 5 runs (3 to 17 atoms): 16 to 151 s each on 4 vCPUs (AMD EPYC).", "ωB97X-D3(BJ) relaxations of a cation, with its vibrations, and its single points in four functionals and with spin–orbit coupling, in PySCF, 2 runs (14 to 17 atoms): 644 to 1,374 s each on 8 vCPUs (AMD EPYC).", "ωB97X-D3(BJ) relaxations of an anion, in PySCF (17 atoms): 2,268 s on 8 vCPUs (AMD EPYC).", "search over shapes, conformers and spins, with the learned potential OrbMol-v2, 2 runs (7 to 14 atoms): 53 to 115 s each on 4 vCPUs (AMD EPYC).", "ωB97X-D3(BJ) relaxations of a neutral species, with its vibrations, and its single points in four functionals and with spin–orbit coupling, and its ions at that structure, its Hartree–Fock orbitals and its dipole in small fields, in PySCF, 3 runs (3 to 10 atoms): 36 to 627 s each on 4 vCPUs (AMD EPYC, Intel Xeon).", "CCSD(T) in a quadruple-zeta basis, in PySCF, 6 runs (7 to 10 atoms): 145 to 862 s each on 8 vCPUs (AMD EPYC, Intel Xeon).", "ωB97X-D3(BJ) relaxations of a cation, with its vibrations, and its single points in four functionals and with spin–orbit coupling, in PySCF, 3 runs (3 to 10 atoms): 22 to 537 s each on 4 vCPUs (AMD EPYC).", "ωB97X-D3(BJ) relaxations of an anion, with its vibrations, and its single points in four functionals and with spin–orbit coupling, in PySCF, 3 runs (3 to 10 atoms): 26 to 704 s each on 4 vCPUs (AMD EPYC, Intel Xeon).", "CCSD(T) in a quadruple-zeta basis, in PySCF, 6 runs (14 atoms): 4,027 to 7,256 s each on 16 vCPUs (AMD EPYC, Intel Xeon).", "ωB97X-D3(BJ) relaxations of an anion, with its vibrations, and its single points in four functionals and with spin–orbit coupling, in PySCF (14 atoms): 1,125 s on 8 vCPUs (AMD EPYC).", "CCSD(T) in a quadruple-zeta basis, in PySCF, 3 runs (3 atoms): 9 to 10 s each on 4 vCPUs (AMD EPYC)."]}